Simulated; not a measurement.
{"series": "Responses to fields and strains: HfO2 with 4 X on cation sites and 2 anion vacancies, in a cell of 32 formula units, with the dopants in quasi-random arrangement 3, stress-free", "what_changes": "the element X", "about": "These values are gathered from the members' own records, and the series may have further members that aren't given here. A pair of members is compared in the methods that have both. The methods disagree on it if two put it in opposite orders, each by more than any stated margin, and it's otherwise too close to tell if one is within that margin. Signs are counted likewise. A percentage is null where the mean size is within the margin. Agreement between methods doesn't show that they're right.", "quantities": [{"quantity": "the polar phase's mean static permittivity", "methods_and_checks": ["DFT, for one domain at 0 K, from structures that the learned potential PET-MAD proposed. Each functional has its own relaxations. Against measurements, the static permittivity of stress-free cells in r²SCAN+rVV10 had errors of −31 to +145% (8 values) in HfO2 and its alloys and −11 to +27% (6 values) in ZrO2 and its alloys."], "members": [{"member": "Al", "note": "In r²SCAN and HSE06 the polar cell lies 31 to 33% of the way from the pure phase to the tetragonal phase, so its piezoelectric constants can be far from an undistorted one's.", "r²SCAN+rVV10": 25.9, "r²SCAN": 26.1, "PBEsol": 28.5, "LDA": 28.2, "HSE06": 24.8}, {"member": "Y", "r²SCAN+rVV10": 21.2, "r²SCAN": 21.8, "PBEsol": 22.6, "LDA": 21.7, "HSE06": 21.1}, {"member": "La", "note": "In LDA the polar cell lies 26% of the way from the pure phase to the tetragonal phase, so its piezoelectric constants can be far from an undistorted one's.", "r²SCAN+rVV10": 24.2, "r²SCAN": 24.9, "PBEsol": 25.2, "LDA": 26.2, "HSE06": 24.5}], "agreement": {"margin": 0.2, "all methods": {"on_each_member's_sign": {"agree": 3, "disagree": 0}, "on_each_pair's_order": {"agree": 3, "disagree": 0}}, "r²SCAN against r²SCAN+rVV10": {"on_each_member's_sign": {"agree": 3, "disagree": 0}, "on_each_pair's_order": {"agree": 3, "disagree": 0}, "mean_difference": 0.5, "mean_absolute_difference_as_percent_of_the_mean_size": 2.1, "mean_absolute_difference_in_changes_between_members_as_percent_of_their_mean_size": 10.6}, "PBEsol against r²SCAN+rVV10": {"on_each_member's_sign": {"agree": 3, "disagree": 0}, "on_each_pair's_order": {"agree": 3, "disagree": 0}, "mean_difference": 1.67, "mean_absolute_difference_as_percent_of_the_mean_size": 7.0, "mean_absolute_difference_in_changes_between_members_as_percent_of_their_mean_size": 34.0}, "LDA against r²SCAN+rVV10": {"on_each_member's_sign": {"agree": 3, "disagree": 0}, "on_each_pair's_order": {"agree": 3, "disagree": 0}, "mean_difference": 1.6, "mean_absolute_difference_as_percent_of_the_mean_size": 6.7, "mean_absolute_difference_in_changes_between_members_as_percent_of_their_mean_size": 38.3}, "HSE06 against r²SCAN+rVV10": {"on_each_member's_sign": {"agree": 3, "disagree": 0}, "on_each_pair's_order": {"agree": 3, "disagree": 0}, "mean_difference": -0.3, "mean_absolute_difference_as_percent_of_the_mean_size": 2.1, "mean_absolute_difference_in_changes_between_members_as_percent_of_their_mean_size": 29.8}}}, {"quantity": "the polar phase's e33, in C/m²", "methods_and_checks": ["DFT, for one domain at 0 K, from structures that the learned potential PET-MAD proposed. Each functional has its own relaxations. Signs are for an axis along the polarisation, as counted from the fluorite structure. This quantity wasn't checked against measurements in HfO2 or ZrO2."], "members": [{"member": "Al", "note": "In r²SCAN and HSE06 the polar cell lies 31 to 33% of the way from the pure phase to the tetragonal phase, so its piezoelectric constants can be far from an undistorted one's.", "r²SCAN": -2.04, "PBEsol": -2.1, "LDA": -2.92, "HSE06": -2.03}, {"member": "Y", "r²SCAN": -1.05, "PBEsol": -1.06, "HSE06": -1.0}, {"member": "La", "note": "In LDA the polar cell lies 26% of the way from the pure phase to the tetragonal phase, so its piezoelectric constants can be far from an undistorted one's.", "r²SCAN": -0.78, "PBEsol": -0.68, "LDA": -0.29, "HSE06": -0.82}]}, {"quantity": "the polar phase's d33 with its plane clamped, in pm/V", "methods_and_checks": ["DFT, for one domain at 0 K, from structures that the learned potential PET-MAD proposed. Each functional has its own relaxations. Signs are for an axis along the polarisation, as counted from the fluorite structure. This quantity wasn't checked against measurements in HfO2 or ZrO2."], "members": [{"member": "Al", "note": "In r²SCAN and HSE06 the polar cell lies 31 to 33% of the way from the pure phase to the tetragonal phase, so its piezoelectric constants can be far from an undistorted one's. The polar phase's softest strain has a modulus of 30 GPa in r²SCAN+rVV10, 18 GPa in r²SCAN, 23 GPa in PBEsol, 38 GPa in LDA and 19 GPa in HSE06, so the constants d that involve it are uncertain.", "r²SCAN": -5.99, "PBEsol": -6.07, "LDA": -8.04, "HSE06": -6.24}, {"member": "Y", "r²SCAN": -2.78, "PBEsol": -2.94, "LDA": -2.97, "HSE06": -2.63}, {"member": "La", "note": "In LDA the polar cell lies 26% of the way from the pure phase to the tetragonal phase, so its piezoelectric constants can be far from an undistorted one's.", "r²SCAN": -2.04, "PBEsol": -1.85, "LDA": -0.42, "HSE06": -2.18}]}, {"quantity": "the tetragonal phase's mean static permittivity", "methods_and_checks": ["DFT, for one domain at 0 K, from structures that the learned potential PET-MAD proposed. Each functional has its own relaxations. Against measurements, the static permittivity of stress-free cells in r²SCAN+rVV10 had errors of −31 to +145% (8 values) in HfO2 and its alloys and −11 to +27% (6 values) in ZrO2 and its alloys."], "members": [{"member": "Al", "note": "In every method the tetragonal cell has distorted with the cell's own period, and only 48 to 52% of the Hf and Zr that could have eight bonds keep them. That can halve its permittivity.", "r²SCAN+rVV10": 25.6, "r²SCAN": 26.4, "PBEsol": 27.5, "LDA": 25.6, "HSE06": 25.1}, {"member": "Y", "note": "In PBEsol the tetragonal cell has distorted with the cell's own period, and only 76% of the Hf and Zr that could have eight bonds keep them. That can halve its permittivity. In r²SCAN+rVV10 the tetragonal cell would deform if it were wholly free, so its permittivity is only that of a held cell. The other methods weren't tested for that. The tetragonal phase's ions don't respond linearly to fields of ±1 MV/cm in r²SCAN+rVV10, so its linear values may hold only for much smaller ones.", "PBEsol": 46.7, "LDA": 29.4, "HSE06": 38.5}, {"member": "La", "note": "In every method the tetragonal cell has distorted with the cell's own period, and only 33 to 38% of the Hf and Zr that could have eight bonds keep them. That can halve its permittivity.", "r²SCAN+rVV10": 29.0, "r²SCAN": 30.9, "PBEsol": 30.0, "LDA": 27.7, "HSE06": 28.4}]}, {"quantity": "the monoclinic phase's mean static permittivity", "methods_and_checks": ["DFT, for one domain at 0 K, from structures that the learned potential PET-MAD proposed. Each functional has its own relaxations. Against measurements, the static permittivity of stress-free cells in r²SCAN+rVV10 had errors of −31 to +145% (8 values) in HfO2 and its alloys and −11 to +27% (6 values) in ZrO2 and its alloys."], "members": [{"member": "Al", "r²SCAN+rVV10": 16.9, "r²SCAN": 17.2, "PBEsol": 17.9, "LDA": 17.2, "HSE06": 16.7}, {"member": "Y", "r²SCAN+rVV10": 17.3, "r²SCAN": 17.6, "PBEsol": 18.1, "LDA": 17.3, "HSE06": 16.9}, {"member": "La", "r²SCAN+rVV10": 19.8, "r²SCAN": 19.9, "PBEsol": 20.1, "LDA": 19.0, "HSE06": 18.9}], "agreement": {"margin": 0.2, "all methods": {"on_each_member's_sign": {"agree": 3, "disagree": 0}, "on_each_pair's_order": {"agree": 2, "disagree": 0, "too_close_to_tell": 1}}, "r²SCAN against r²SCAN+rVV10": {"on_each_member's_sign": {"agree": 3, "disagree": 0}, "on_each_pair's_order": {"agree": 3, "disagree": 0}, "mean_difference": 0.233, "mean_absolute_difference_as_percent_of_the_mean_size": 1.3, "mean_absolute_difference_in_changes_between_members_as_percent_of_their_mean_size": 6.9}, "PBEsol against r²SCAN+rVV10": {"on_each_member's_sign": {"agree": 3, "disagree": 0}, "on_each_pair's_order": {"agree": 2, "disagree": 0, "too_close_to_tell": 1}, "mean_difference": 0.7, "mean_absolute_difference_as_percent_of_the_mean_size": 3.9, "mean_absolute_difference_in_changes_between_members_as_percent_of_their_mean_size": 24.1}, "LDA against r²SCAN+rVV10": {"on_each_member's_sign": {"agree": 3, "disagree": 0}, "on_each_pair's_order": {"agree": 2, "disagree": 0, "too_close_to_tell": 1}, "mean_difference": -0.167, "mean_absolute_difference_as_percent_of_the_mean_size": 2.0, "mean_absolute_difference_in_changes_between_members_as_percent_of_their_mean_size": 37.9}, "HSE06 against r²SCAN+rVV10": {"on_each_member's_sign": {"agree": 3, "disagree": 0}, "on_each_pair's_order": {"agree": 2, "disagree": 0, "too_close_to_tell": 1}, "mean_difference": -0.5, "mean_absolute_difference_as_percent_of_the_mean_size": 2.8, "mean_absolute_difference_in_changes_between_members_as_percent_of_their_mean_size": 24.1}}}]}